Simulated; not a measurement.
{"formula": "C2H5N4O3PZn", "space_group": "P2_1/c", "property": "refractive index and optical absorption", "method": {"name": "r²SCAN+rVV10 by independent particles, moved to HSE06's gap, without excitons, local fields, phonons or spin–orbit coupling", "program": "dft", "known_error": "In our tests on 54 crystals with direct gaps over 1.2 eV, it missed the refractive index measured below the gap by 3% on average, while Abbe numbers were about a quarter too high, and absorption near the edge was often only half the measured."}, "notes": ["Local fields would lower the index and the absorption most for light polarised perpendicular to its layers. In our tests on four layered semiconductors, that index less the one within the layers was 0.2 to 0.6 too high, so a large birefringence may be half the real one, and a small one many times too small or of the wrong sign.", "The onsets share the error of HSE06's gap. In our tests on 19 crystals other than halides to which it gave over 6 eV, HSE06 missed the measured gap, mostly an edge of absorption, by 0.65 eV on average, and was usually too narrow.", "The remaining notes are on the crystal's structure and ground state.", "The gap in r²SCAN+rVV10 is typically 20 to 30% too narrow, by our tests."], "structure": {"cell": {"a": 9.785, "b": 7.895, "c": 9.186, "beta": 103.49}, "sites": [["Zn", "4e", 0.1791, 0.098, 0.4633], ["C", "4e", 0.3351, 0.6261, 0.5136], ["C", "4e", 0.4727, 0.2034, 0.4373], ["P", "4e", 0.0187, 0.1771, 0.7092], ["O", "4e", 0.0652, 0.204, 0.8782], ["O", "4e", 0.1269, 0.5964, 0.8341], ["O", "4e", 0.1298, 0.0751, 0.6534], ["N", "4e", 0.2372, 0.5502, 0.5684], ["N", "4e", 0.3498, 0.5858, 0.377], ["N", "4e", 0.3723, 0.1444, 0.4658], ["N", "4e", 0.4194, 0.7393, 0.6023], ["H", "4e", -0.008, 0.6632, 0.3589], ["H", "4e", 0.1677, 0.0295, 0.0022], ["H", "4e", 0.2199, 0.5851, 0.669], ["H", "4e", 0.273, 0.5177, 0.307], ["H", "4e", 0.4054, 0.663, 0.3241]], "relaxed_in": "r²SCAN+rVV10", "starting_structure": "a measured one from the Crystallography Open Database"}, "values": {"refractive_index_at_long_wavelengths": 1.66, "electronic_permittivity": 2.75, "refractive_index_at_589_nm": 1.68, "refractive_index_at_589_nm_by_polarisation": {"at 30° from c": 1.6, "along b": 1.62, "at 16° from a": 1.81}, "birefringence_at_long_wavelengths": 0.192, "birefringence_at_589_nm": 0.209, "abbe_number": 40, "onset_of_direct_absorption_at_1_per_μm_eV": 6.13, "onset_above_band_gap_eV": 0.02, "onset_of_direct_absorption_at_10_per_μm_eV": 6.13, "direct_absorption_at_589_nm_per_μm": 0, "efficiency_of_an_ideal_solar_cell_0.5_μm_thick_by_direct_absorption_percent": 0.0}, "ground_state": {"method": "r²SCAN+rVV10", "program": "dft", "energy_above_hull_meV_per_atom": 119, "magnetic_order": "none"}, "notes_on_the_results": {"notes": ["Every transition is moved up by 0.99 eV, which makes the least direct gap 6.13 eV, as in HSE06. The band gap in HSE06 is 6.10 eV, and without phonons nothing is absorbed between the two.", "The transition across r²SCAN+rVV10's least direct gap, at Γ, is weak: its Kane energy 2|p|²/m is 0.98 eV, as a mean over polarisations. The first transition at that point whose mean Kane energy is 1 eV or more lies 0.08 eV higher. But absorption is strong just above that gap, so the transition across the least direct gap doesn't describe the edge.", "The polarisations' onsets lie close together: their spread, from where one reaches 1 per μm to where all do, is 0.07 eV.", "Up to 13 eV, the mean ε₂, smoothed by 0.1 eV, has peaks of 4.2 at 6.2 eV, 3.5 at 6.6 eV and 3.4 at 8.3 eV."]}, "run_times": {"this_property": ["HSE06 single point with band energies (64 atoms, 8 k-points, bands at 5 k-points): 31 s on 16 vCPUs (AMD EPYC).", "r²SCAN+rVV10 single point with independent-particle optics (64 atoms, 24 k-points, 12-point k-mesh for the optics, 298 bands, k·p interpolation between the k-points): 55 s on 16 vCPUs (AMD EPYC).", "r²SCAN+rVV10 single point with independent-particle optics (64 atoms, 24 k-points, 1 k-point for the optics, 107 empty bands): 37 s on 16 vCPUs (AMD EPYC).", "Together these used 33 vCPU-minutes."]}}